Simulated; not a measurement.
{"formula": "Mg4IrGa", "space_group": "I4/mcm", "property": "optical response and colour of a metal", "method": {"name": "r²SCAN", "program": "dft", "known_error": "In our tests on 21 metals, its reflectance near 633 nm missed the measured one by 4 percentage points in the median, but by 19 to 28 in copper, TiN and AuAl₂, and in an earlier test by 38 in VN."}, "notes": ["The spectrum is that of independent particles, without local fields or spin–orbit coupling. The free electrons' damping isn't calculated, but taken as 0.1 eV. The transitions between bands are smeared by 0.1 eV, and their lifetimes, which would smooth peaks and dips, are left out.", "A reflectance is a flat surface's at normal incidence, and the colour is that of its mirror reflection in daylight. They and ε are means over polarisations. The film is free-standing and has that mean ε, and the sunlight is AM1.5G. The sphere is far smaller than the wavelength, and a value for a range is a mean over photon energy.", "The lowest plasmon is taken as the first energy at which ε₁ rises through zero with an ε₂ under 2, or under 5 if that zero is sharp. The strongest peak of energy loss can lie far higher. Over 8 eV ε₁ often grazes zero, so the plasmon can be many eV wide, and another zero could have counted. Its energy hasn't been tested against measurement."], "structure": {"cell": {"a": 6.557, "c": 10.737}, "sites": [["Mg", "16l", 0.1711, 0.6711, 0.1388], ["Ir", "4a", 0, 0, 0.25], ["Ga", "4c", 0, 0, 0]], "relaxed_in": "r²SCAN", "starting_structure": "a calculated one from the Alexandria database"}, "values": {"unscreened_plasma_energy_of_free_electrons_eV": 5.11, "least_unscreened_plasma_energy_over_polarisations_eV": 5.0, "polarisation_of_plasmon_and_onset": "none, as they are those of the mean ε", "lowest_plasmon_eV": 12.87, "interband_onset_eV": null, "reflectance_percent": {"450 nm": 50, "550 nm": 67, "633 nm": 69, "650 nm": 68}, "permittivity_at_633_nm": {"ε1": -7.7, "ε2": 17}, "interband_ε2": {"0.5 eV": 31, "0.75 eV": 37, "1 eV": 50, "1.25 eV": 29, "1.5 eV": 19, "2 eV": 17, "3 eV": 10, "5 eV": 4.3}, "plasmonic_quality_−ε1/ε2_at_633_nm": 0.44, "colour_CIELAB": {"L*": 85, "a*": -3, "b*": 14, "C*": 14}, "sunlight_absorbed_by_an_opaque_piece_percent": 32, "daylight_through_a_10_nm_film_percent": 29, "width_of_hyperbolic_range_eV": 0.0, "absorption_of_a_small_sphere_in_water_um2_per_um3": {"400 to 700 nm": 23, "700 to 1350 nm": 4.4}, "mean_interband_ε2_from_800_to_2500_nm": 34}, "ground_state": {"method": "r²SCAN", "program": "dft", "energy_above_hull_meV_per_atom": 69, "magnetic_order": "none"}, "notes_on_the_results": {"notes": ["The free electrons' plasma energy is 5.11 eV (5.0 across c and 5.3 along c). With the transitions between bands, the lowest plasmon lies at 12.87 eV, where the mean ε₁ rises through zero and ε₂, with the free electrons' part, is 0.76.", "Up to 8 eV, the mean ε₂ of the transitions between bands has a local peak of 49 at 1.0 eV. It is already over 1 at 0.3 eV, the lowest energy that is looked at, so no onset is given. A clear window, in which it stays under 1 just above the plasmon, is looked for only where the plasmon lies under 5 eV.", "At 633 nm, by axis, ε is −14 + 11i across c and 4.8 + 30i along c. Depending on the polarisation, it reflects 74% across c and 58% along c, a contrast of 16 points.", "The absorption of a small sphere of it in water has no strong, clear peak between 0.5 and 5 eV, but rises to 123 μm² per μm³ by 5 eV. The sphere's plasmon needs ε₁ near −3.5 and a small ε₂.", "From 1.55 eV to 2.02 eV, ε₁ is negative for one polarisation and positive for another. But to count as hyperbolic it has to be larger in size than ε₂ in both, and no such range is 0.05 eV wide. Within that stretch it comes nearest at 1.84 eV, where ε is −16 + 13i across c and 8.1 + 22i along c."]}, "run_times": {"this_property": ["r²SCAN single point with independent-particle optics (12 atoms, 245 k-points, 149 bands, k·p interpolation between the k-points): 74 s on 4 vCPUs (AMD EPYC)."]}}